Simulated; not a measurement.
{"formula": "PaHfMoO6", "space_group": "P-31c", "property": "effective masses", "method": {"name": "r²SCAN+U without spin–orbit coupling or phonons, as the bare bands' conductivity masses, averaged over each edge's carriers at 300 K", "program": "Our DFT code and BoltzTraP2 26.3.1"}, "notes": ["A carrier's mass is the harmonic mean over directions.", "The distance to the next band is the least at one k-point, among the states within 0.1 eV of the edge.", "The moments are held in their order, which a real crystal may have lost at 300 K. Another order, even of nearly the same energy, can halve or double a heavy mass.", "Values are capped at 50 mₑ. A heavier mass is only rough, and the interpolation's noise can make it far too light.", "These masses can depend strongly on the U, and with the same U two codes differed by a quarter in one of our tests. Real carriers in such a crystal may hop as small polarons, which are left out.", "In reality an actinide's 5f bands are much changed by spin–orbit coupling and by correlation, which are left out, so the figures for any edge that is made of them are only a rough guide.", "Coordinates of k are in the reciprocal axes of the conventional cell.", "The remaining notes are on the crystal's structure and ground state.", "Few compounds of Pa have been made, so a missing competing phase is likelier than usual.", "In r²SCAN+U, our DFT code puts Mo₂O₃, of which our lists have no measured sample, 0.2 eV per Mo below a mixture of Mo and MoO₂, with the metal at its fitted energy. VASP, whose U acts on other orbitals, puts it 0.1 eV above. So the energy of a reaction in which trivalent Mo changes its valence is unsure by a few tenths of an eV per Mo, which can bear on the energy above the hull.", "The gap in r²SCAN+U may be too narrow, but a U on Mo or W can also open a gap in a crystal that is really a metal.", "r²SCAN+U can choose the wrong magnetic order, or give one to a crystal that really has none."], "caution": "Some of these results are doubtful; see the notes after them.", "values": {"electron_mass_mₑ": 24, "electron_masses_by_direction_mₑ": {"in the ab plane": 22, "along c": 33}, "electron_density_of_states_mass_mₑ": 23, "effective_density_of_conduction_states_at_300_K_per_cm3": 2.8e+21, "conduction_bottom_at": "L", "distance_to_the_next_conduction_band_of_its_spin_eV": 0.0, "hole_mass_mₑ": 4.8, "hole_masses_by_direction_mₑ": {"in the ab plane": 3.3, "along c": "over 50"}, "hole_density_of_states_mass_mₑ": 7.4, "effective_density_of_valence_states_at_300_K_per_cm3": 5e+20, "valence_top_at": "near k = (0.66, −0.31, 0.4)", "distance_to_the_next_valence_band_of_its_spin_eV": 0.12}, "structure": {"cell": {"a": 5.593, "c": 8.717}, "sites": [["Pa", "2c", "1/3", "2/3", 0.25], ["Hf", "2d", "2/3", "1/3", 0.25], ["Mo", "2b", 0, 0, 0], ["O", "12i", 0.0134, 0.3424, 0.6291]], "relaxed_in": "r²SCAN+U (U = 2.7 eV on Mo)", "starting_structure": "a calculated one from the Alexandria database"}, "ground_state": {"method": "r²SCAN+U", "program": "our DFT code", "energy_above_hull_meV_per_atom": 165, "magnetic_order": "antiferromagnetic"}, "notes_on_the_results": {"notes": ["Holes, whose edge lies at a point near k = (0.66, −0.31, 0.4): 3.30 mₑ in the ab plane and 66 along c, with a harmonic mean of 4.84. Their density-of-states mass, with all bands and valleys, is 7.39 mₑ. At the edge's own wavevector, the next band of its spin lies 0.35 eV lower. Among the states within 0.1 eV of the edge, that vertical distance falls to about 0.12 eV."], "on_the_method": {"known_error": "We have no test on magnets or on bands as narrow as its electrons' and holes', whose masses depend strongly on the functional and the U, and whose real carriers often hop as small polarons."}}, "run_times": {"this_property": ["Our DFT code, r²SCAN+U single point with band energies, 5 runs (18 atoms, 245 k-points, spin-polarised): from 34 s (bands at 1 k-point) to 2.1 min (bands at 255 k-points) on 16 vCPUs, summing to 6.1 min.", "BoltzTraP2, band interpolation and Boltzmann transport (18 atoms, 14 bands, 271 irreducible k-points): 10 s on 4 vCPUs (AMD EPYC).", "Together these used 98 vCPU-minutes."]}}